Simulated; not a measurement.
{"series": "The ions of FeFₙ(CO)3, in the gas", "what_changes": "the number of F ligands, n", "about": "These values are gathered from the members' own records, and the series may have further members that aren't given here. A pair of members is compared in the methods that have both. The methods disagree on it if two put it in opposite orders, each by more than any stated margin, and it's otherwise too close to tell if one is within that margin. Signs are counted likewise. A percentage is null where the mean size is within the margin. Agreement between methods doesn't show that they're right.", "quantities": [{"quantity": "the vertical ionisation energy, in eV", "methods_and_checks": ["Single points in PySCF, in a triple-zeta basis with diffuse functions (quadruple zeta for CCSD(T)), on ωB97X-D3(BJ) structures, with a shared spin–orbit shift and, unless the value is vertical, zero-point energy. A member may never have been made. The check that follows covers only the members that are marked as within it. On 24 measured vertical ionisation energies of transition metals' compounds (d⁰ and d¹⁰ halides and oxides, metallocenes and two carbonyls), ωB97M-V is off by a mean of 0.22 eV (2.3%), which passes the limit of 5% that was set beforehand, as do its trends."], "members": [{"member": "Fe(CO)3", "note": "CCSD(T) is unsure, since its triples move it by 0.67 eV for this value. In the reference determinant of CCSD(T), Fe(CO)3 is a mixture of spins (⟨S²⟩ is 2.20, against 2.00 for a pure triplet), which makes CCSD(T) and B2GP-PLYP-D3(BJ) less sure.", "ωB97M-V": 7.28, "PBE0-D3(BJ)": 7.5, "r²SCAN-D4": 8.07, "B2GP-PLYP-D3(BJ)": 7.74, "CCSD(T)": 7.5}, {"member": "FeF(CO)3", "note": "The methods disagree on the spin of FeF(CO)3: the doublet is lower in r²SCAN-D4, by up to 0.13 eV. The relaxed FeF(CO)3 is taken as the quartet in every method. In the reference determinant of B2GP-PLYP-D3(BJ), FeF(CO)3 is a mixture of spins (⟨S²⟩ is 4.19, against 3.75 for a pure quartet), which makes B2GP-PLYP-D3(BJ) less sure.", "ωB97M-V": 8.05, "PBE0-D3(BJ)": 8.22, "r²SCAN-D4": 8.57, "B2GP-PLYP-D3(BJ)": 8.17, "CCSD(T)": 8.03}, {"member": "FeF2(CO)3", "ωB97M-V": 9.14, "PBE0-D3(BJ)": 8.97, "r²SCAN-D4": 8.81, "B2GP-PLYP-D3(BJ)": 9.0}], "agreement": {"margin": 0.05, "all methods": {"on_each_member's_sign": {"agree": 3, "disagree": 0}, "on_each_pair's_order": {"agree": 3, "disagree": 0}}, "PBE0-D3(BJ) against ωB97M-V": {"on_each_member's_sign": {"agree": 3, "disagree": 0}, "on_each_pair's_order": {"agree": 3, "disagree": 0}, "mean_difference": 0.0733, "mean_absolute_difference_as_percent_of_the_mean_size": 2.3, "mean_absolute_difference_in_changes_between_members_as_percent_of_their_mean_size": 21.0}, "r²SCAN-D4 against ωB97M-V": {"on_each_member's_sign": {"agree": 3, "disagree": 0}, "on_each_pair's_order": {"agree": 3, "disagree": 0}, "mean_difference": 0.327, "mean_absolute_difference_as_percent_of_the_mean_size": 6.7, "mean_absolute_difference_in_changes_between_members_as_percent_of_their_mean_size": 60.2}, "B2GP-PLYP-D3(BJ) against ωB97M-V": {"on_each_member's_sign": {"agree": 3, "disagree": 0}, "on_each_pair's_order": {"agree": 3, "disagree": 0}, "mean_difference": 0.147, "mean_absolute_difference_as_percent_of_the_mean_size": 2.9, "mean_absolute_difference_in_changes_between_members_as_percent_of_their_mean_size": 32.3}, "CCSD(T) against ωB97M-V": {"on_each_member's_sign": {"agree": 2, "disagree": 0}, "on_each_pair's_order": {"agree": 1, "disagree": 0}, "mean_difference": 0.1, "mean_absolute_difference_as_percent_of_the_mean_size": 1.6, "mean_absolute_difference_in_changes_between_members_as_percent_of_their_mean_size": 31.2}}}, {"quantity": "the adiabatic ionisation energy, in eV", "methods_and_checks": ["Single points in PySCF, in a triple-zeta basis with diffuse functions (quadruple zeta for CCSD(T)), on ωB97X-D3(BJ) structures, with a shared spin–orbit shift and, unless the value is vertical, zero-point energy. A member may never have been made. Each ion has the lowest form that any start reached. Other isomers weren't searched for, and may lie lower. The check that follows covers only the members that are marked as within it. On 23 measured adiabatic ionisation energies of transition metals' compounds (small oxides, carbonyls, Cp compounds and three monofluorides), ωB97M-V is off by a mean of 0.22 eV (2.9%), which passes the limit of 5% that was set beforehand, as do its trends."], "members": [{"member": "Fe(CO)3", "note": "It's within the check. ωB97M-V is 0.54 eV from CCSD(T) for this value, so the main value is unsure. CCSD(T) is unsure, since its triples move it by 0.91 eV for this value. Its own record has more doubts.", "ωB97M-V": 6.62, "PBE0-D3(BJ)": 7.05, "r²SCAN-D4": 7.84, "B2GP-PLYP-D3(BJ)": 7.31, "CCSD(T)": 7.16}, {"member": "FeF(CO)3", "note": "The methods disagree on the spin of FeF(CO)3: the doublet is lower in r²SCAN-D4, by up to 0.13 eV. The relaxed FeF(CO)3 is taken as the quartet in every method. CCSD(T) is unsure, since its triples move it by 0.67 eV for this value. Its own record has more doubts.", "ωB97M-V": 7.37, "PBE0-D3(BJ)": 7.68, "r²SCAN-D4": 8.31, "B2GP-PLYP-D3(BJ)": 7.56, "CCSD(T)": 7.51}, {"member": "FeF2(CO)3", "note": "The methods disagree on the spin of FeF2(CO)3⁺: the quartet is lower in PBE0-D3(BJ) and r²SCAN-D4, by up to 0.33 eV. The relaxed FeF2(CO)3⁺ is taken as the sextet in every method.", "ωB97M-V": 8.86, "PBE0-D3(BJ)": 8.69, "r²SCAN-D4": 8.55, "B2GP-PLYP-D3(BJ)": 8.76}], "agreement": {"margin": 0.05, "all methods": {"on_each_member's_sign": {"agree": 3, "disagree": 0}, "on_each_pair's_order": {"agree": 3, "disagree": 0}}, "PBE0-D3(BJ) against ωB97M-V": {"on_each_member's_sign": {"agree": 3, "disagree": 0}, "on_each_pair's_order": {"agree": 3, "disagree": 0}, "mean_difference": 0.19, "mean_absolute_difference_as_percent_of_the_mean_size": 4.0, "mean_absolute_difference_in_changes_between_members_as_percent_of_their_mean_size": 26.8}, "r²SCAN-D4 against ωB97M-V": {"on_each_member's_sign": {"agree": 3, "disagree": 0}, "on_each_pair's_order": {"agree": 3, "disagree": 0}, "mean_difference": 0.617, "mean_absolute_difference_as_percent_of_the_mean_size": 10.8, "mean_absolute_difference_in_changes_between_members_as_percent_of_their_mean_size": 68.3}, "B2GP-PLYP-D3(BJ) against ωB97M-V": {"on_each_member's_sign": {"agree": 3, "disagree": 0}, "on_each_pair's_order": {"agree": 3, "disagree": 0}, "mean_difference": 0.26, "mean_absolute_difference_as_percent_of_the_mean_size": 4.3, "mean_absolute_difference_in_changes_between_members_as_percent_of_their_mean_size": 35.3}, "CCSD(T) against ωB97M-V": {"on_each_member's_sign": {"agree": 2, "disagree": 0}, "on_each_pair's_order": {"agree": 1, "disagree": 0}, "mean_difference": 0.34, "mean_absolute_difference_as_percent_of_the_mean_size": 4.9, "mean_absolute_difference_in_changes_between_members_as_percent_of_their_mean_size": 53.3}}}, {"quantity": "the adiabatic electron affinity, in eV", "methods_and_checks": ["Single points in PySCF, in a triple-zeta basis with diffuse functions (quadruple zeta for CCSD(T)), on ωB97X-D3(BJ) structures, with a shared spin–orbit shift and, unless the value is vertical, zero-point energy. A member may never have been made. Each ion has the lowest form that any start reached. Other isomers weren't searched for, and may lie lower. The check that follows covers only the members that are marked as within it. On 36 measured adiabatic electron affinities of transition metals' compounds (mostly oxides and carbonyls, with only two halides), ωB97M-V is off by a mean of 0.20 eV (9.8%), which passes the limit of 12% that was set beforehand, as do its trends."], "members": [{"member": "Fe(CO)3", "note": "The methods disagree on the spin of Fe(CO)3⁻: the quartet is lower in B2GP-PLYP-D3(BJ), by up to 0.21 eV. The relaxed Fe(CO)3⁻ is taken as the doublet in every method. ωB97M-V is 0.39 eV from CCSD(T) for this value, so the main value is unsure. Its own record has more doubts.", "ωB97M-V": 1.36, "PBE0-D3(BJ)": 1.58, "r²SCAN-D4": 1.91, "B2GP-PLYP-D3(BJ)": 1.48, "CCSD(T)": 1.75}, {"member": "FeF(CO)3", "note": "The methods disagree on the spin of FeF(CO)3: the doublet is lower in r²SCAN-D4, by up to 0.13 eV. The relaxed FeF(CO)3 is taken as the quartet in every method. ωB97M-V is 0.47 eV from CCSD(T) for this value, so the main value is unsure. Its own record has more doubts.", "ωB97M-V": 2.06, "PBE0-D3(BJ)": 2.42, "r²SCAN-D4": 2.94, "B2GP-PLYP-D3(BJ)": 2.06, "CCSD(T)": 2.54}, {"member": "FeF2(CO)3", "note": "ωB97M-V lies 0.52 eV outside the other functionals' range for this value, so the main value is unsure. In smaller compounds of transition metals where it did so, CCSD(T) usually lay towards the others. In r²SCAN-D4 the adiabatic affinity is above the vertical detachment energy, by up to 0.13 eV in electronic energy, which a method's own lowest structures and states couldn't give. These are single points on ωB97X-D3(BJ)'s, so at least one of the two values is poor there. Its own record has more doubts.", "ωB97M-V": 1.55, "PBE0-D3(BJ)": 2.07, "r²SCAN-D4": 3.27, "B2GP-PLYP-D3(BJ)": 2.13}], "agreement": {"margin": 0.05, "all methods": {"on_each_member's_sign": {"agree": 3, "disagree": 0}, "on_each_pair's_order": {"agree": 2, "disagree": 1}}, "PBE0-D3(BJ) against ωB97M-V": {"on_each_member's_sign": {"agree": 3, "disagree": 0}, "on_each_pair's_order": {"agree": 3, "disagree": 0}, "mean_difference": 0.367, "mean_absolute_difference_as_percent_of_the_mean_size": 22.1, "mean_absolute_difference_in_changes_between_members_as_percent_of_their_mean_size": 42.9}, "r²SCAN-D4 against ωB97M-V": {"on_each_member's_sign": {"agree": 3, "disagree": 0}, "on_each_pair's_order": {"agree": 2, "disagree": 1}, "mean_difference": 1.05, "mean_absolute_difference_as_percent_of_the_mean_size": 63.4, "mean_absolute_difference_in_changes_between_members_as_percent_of_their_mean_size": 167.1}, "B2GP-PLYP-D3(BJ) against ωB97M-V": {"on_each_member's_sign": {"agree": 3, "disagree": 0}, "on_each_pair's_order": {"agree": 2, "disagree": 1}, "mean_difference": 0.233, "mean_absolute_difference_as_percent_of_the_mean_size": 14.1, "mean_absolute_difference_in_changes_between_members_as_percent_of_their_mean_size": 82.9}, "CCSD(T) against ωB97M-V": {"on_each_member's_sign": {"agree": 2, "disagree": 0}, "on_each_pair's_order": {"agree": 1, "disagree": 0}, "mean_difference": 0.435, "mean_absolute_difference_as_percent_of_the_mean_size": 25.4, "mean_absolute_difference_in_changes_between_members_as_percent_of_their_mean_size": 12.9}}}, {"quantity": "the peak of the total cross section for ionisation by electrons, in Å²", "methods_and_checks": ["The binary-encounter-Bethe (BEB) model, on PySCF's Hartree–Fock orbitals with its threshold moved to DFT's ionisation energy, or on G₀W₀'s levels from ωB97X-D3(BJ). Both have core potentials beyond Ne. On 1 measured peak cross section of a transition metal's compound, BEB on Hartree–Fock's levels is off by 0.30 Å² (2.0%), but that is too few to judge."], "members": [{"member": "Fe(CO)3", "note": "In the reference determinant of CCSD(T), Fe(CO)3 is a mixture of spins (⟨S²⟩ is 2.20, against 2.00 for a pure triplet), which makes CCSD(T) and B2GP-PLYP-D3(BJ) less sure.", "BEB on Hartree–Fock's levels": 11.1, "BEB on G₀W₀'s levels": 13.7}, {"member": "FeF(CO)3", "note": "The methods disagree on the spin of FeF(CO)3: the doublet is lower in r²SCAN-D4, by up to 0.13 eV. The relaxed FeF(CO)3 is taken as the quartet in every method. In the reference determinant of B2GP-PLYP-D3(BJ), FeF(CO)3 is a mixture of spins (⟨S²⟩ is 4.19, against 3.75 for a pure quartet), which makes B2GP-PLYP-D3(BJ) less sure.", "BEB on Hartree–Fock's levels": 10.9, "BEB on G₀W₀'s levels": 14.1}, {"member": "FeF2(CO)3", "BEB on Hartree–Fock's levels": 12.1, "BEB on G₀W₀'s levels": 14.8}], "agreement": {"BEB on G₀W₀'s levels against BEB on Hartree–Fock's levels": {"on_each_member's_sign": {"agree": 3, "disagree": 0}, "on_each_pair's_order": {"agree": 2, "disagree": 1}, "mean_difference": 2.83, "mean_absolute_difference_as_percent_of_the_mean_size": 24.9, "mean_absolute_difference_in_changes_between_members_as_percent_of_their_mean_size": 50.0}}}, {"quantity": "the mean static electronic polarisability, in Å³", "methods_and_checks": ["ωB97M-V without its VV10 term, in PySCF, with all electrons in x2c-TZVPPall and diffuse functions. The polarisability is the electronic part alone, from the dipole in small static fields. The check that follows covers only the members that are marked as within it. On 16 measured polarisabilities (of hydrides, halides, three metallocenes and OsO4), ωB97M-V is off by a mean of 0.31 Å³ (3.6%), which passes the limit of 6% that was set beforehand, as do its trends."], "members": [{"member": "Fe(CO)3", "note": "In the reference determinant of CCSD(T), Fe(CO)3 is a mixture of spins (⟨S²⟩ is 2.20, against 2.00 for a pure triplet), which makes CCSD(T) and B2GP-PLYP-D3(BJ) less sure.", "ωB97M-V": 12.6}, {"member": "FeF(CO)3", "note": "The methods disagree on the spin of FeF(CO)3: the doublet is lower in r²SCAN-D4, by up to 0.13 eV. The relaxed FeF(CO)3 is taken as the quartet in every method. In the reference determinant of B2GP-PLYP-D3(BJ), FeF(CO)3 is a mixture of spins (⟨S²⟩ is 4.19, against 3.75 for a pure quartet), which makes B2GP-PLYP-D3(BJ) less sure.", "ωB97M-V": 11.7}, {"member": "FeF2(CO)3", "ωB97M-V": 9.94}]}]}